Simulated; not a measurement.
{"formula": "C16H21BrO", "space_group": "P2_1", "property": "Bader charges", "method": {"name": "r²SCAN+rVV10, with Bader's analysis of the density", "program": "our DFT code", "known_error": "In our tests on over 100 crystals, our DFT code's and VASP's mean charges of an element differed by 0.01 e in the median, and by about 0.3 e at most, in perchlorates, where our DFT code's match a calculation with all the electrons."}, "notes": ["Sites are numbered by element in the order of the structure's list, and are given only where an element's atoms differ by 0.05 e or more.", "A Bader charge is not an oxidation state: in a salt it's usually smaller, and in an alloy it also counts how the atoms share the space.", "Our own script averages the atoms' charges, and gives any maximum of the density on a bond between two like atoms of a non-metal or metalloid to those atoms.", "The remaining notes are on the crystal's structure and ground state.", "In a crystal of molecules, the gap in r²SCAN+rVV10 was typically 35 to 45% narrower than by G₀W₀ in our tests."], "structure": {"cell": {"a": 9.983, "b": 7.003, "c": 10.04, "beta": 93.98}, "sites": [["C", "2a", 0.0127, -0.0079, 0.0014], ["C", "2a", 0.0478, 0.9896, 0.1376], ["C", "2a", 0.0471, 0.4894, 0.7673], ["C", "2a", 0.1135, 0.9931, 0.8982], ["C", "2a", 0.1244, 0.4959, 0.0364], ["C", "2a", 0.1742, 0.6379, 0.4803], ["C", "2a", 0.1839, 0.4962, 0.8046], ["C", "2a", 0.1905, 0.2706, 0.5182], ["C", "2a", 0.2209, 0.5, 0.9429], ["C", "2a", 0.2346, 0.4702, 0.5571], ["C", "2a", 0.29, 0.4975, 0.7027], ["C", "2a", 0.3291, 0.3371, 0.4911], ["C", "2a", 0.3691, 0.686, 0.7124], ["C", "2a", 0.389, 0.3273, 0.7265], ["C", "2a", 0.3957, 0.4933, 0.1171], ["C", "2a", 0.4429, 0.2829, 0.5908], ["H", "2a", 0.0138, 0.4816, 0.6626], ["H", "2a", 0.0639, 0.984, 0.7981], ["H", "2a", 0.0939, 0.7064, 0.5315], ["H", "2a", 0.1314, 0.5926, 0.3821], ["H", "2a", 0.1198, 0.2578, 0.4318], ["H", "2a", 0.1547, 0.4973, 0.142], ["H", "2a", 0.1726, 0.1245, 0.9052], ["H", "2a", 0.1831, 0.8735, 0.9123], ["H", "2a", 0.1782, 0.1641, 0.595], ["H", "2a", 0.2492, 0.7471, 0.4637], ["H", "2a", 0.3037, 0.809, 0.6913], ["H", "2a", 0.3349, 0.204, 0.7625], ["H", "2a", 0.3494, 0.3608, 0.3877], ["H", "2a", 0.3628, 0.3577, 0.1578], ["H", "2a", 0.357, 0.6123, 0.1736], ["H", "2a", 0.4176, 0.7021, 0.812], ["H", "2a", 0.4461, 0.6864, 0.6402], ["H", "2a", 0.4743, 0.1335, 0.5836], ["H", "2a", 0.4679, 0.3611, 0.8031], ["H", "2a", 0.4689, 0.8709, 0.4254], ["H", "2a", 0.5047, 0.4992, 0.1224], ["O", "2a", 0.3544, 0.5073, 0.9791], ["Br", "2a", 0.2338, 0.988, 0.1982]], "relaxed_in": "r²SCAN+rVV10", "starting_structure": "a measured one from the Crystallography Open Database"}, "values": {"mean_charges_e": {"C": 0.05, "H": 0.02, "O": -1.16, "Br": -0.13}, "charges_of_unlike_sites_e": {"C1": 0.05, "C2": -0.12, "C3": 0.0, "C4": -0.01, "C5": -0.02, "C6": 0.0, "C7": 0.0, "C8": -0.09, "C9": 0.5, "C10": -0.02, "C11": 0.09, "C12": -0.05, "C13": -0.03, "C14": 0.01, "C15": 0.46, "C16": 0.03, "H1": 0.07, "H2": 0.01, "H3": 0.0, "H4": 0.0, "H5": 0.03, "H6": 0.05, "H7": 0.04, "H8": 0.04, "H9": 0.03, "H10": 0.02, "H11": 0.0, "H12": -0.01, "H13": 0.02, "H14": 0.04, "H15": 0.04, "H16": 0.04, "H17": 0.01, "H18": 0.0, "H19": 0.03, "H20": -0.01, "H21": 0.05}, "mean_basin_volumes_Å3": {"C": 9.2, "H": 6.9, "O": 13.6, "Br": 36.2}}, "ground_state": {"method": "r²SCAN+rVV10", "program": "our DFT code", "energy_above_hull_meV_per_atom": 150, "magnetic_order": "none"}, "notes_on_the_results": {"notes": ["The basins leave out 3% of the cell, where the density is under 0.001 electrons per bohr³."]}, "run_times": {"this_property": ["Our DFT code, r²SCAN+rVV10 single point with Bader charges (78 atoms, 54 k-points): 45 s on 16 vCPUs (AMD EPYC)."]}}